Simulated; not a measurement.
{"formula": "Cs2KAlSb2", "space_group": "Ibam", "property": "spin–orbit splittings at the band edges", "method": {"name": "r²SCAN with spin–orbit coupling", "program": "dft", "known_error": "In our tests on 11 semiconductors with no atom heavier than tellurium, r²SCAN's split-off energies were typically 5% under the measured ones (in Carrier and Wei, arXiv:cond-mat/0403409), while its gaps are usually too narrow, and its spin splittings have had only one test against measurement (Sakano et al., arXiv:1205.3005)."}, "notes": ["The bands, and so the gap, were made self-consistent with spin–orbit coupling, with no atom moved.", "The crystal has an inversion, which with time reversal keeps every level twofold, so no band's spins are split.", "Coordinates of k are in the reciprocal axes of the conventional cell.", "The remaining notes are on the crystal's structure and ground state.", "The gap in r²SCAN+rVV10 is typically 20 to 30% too narrow, by our tests."], "structure": {"cell": {"a": 7.977, "b": 16.499, "c": 7.288}, "sites": [["Cs", "8j", 0.2525, 0.3278, 0], ["K", "4a", 0, 0, 0.25], ["Al", "4b", 0.5, 0, 0.25], ["Sb", "8j", 0.1839, 0.589, 0]], "relaxed_in": "r²SCAN+rVV10", "starting_structure": "a calculated one from the Open Quantum Materials Database"}, "values": {"r²SCAN_gap_without_the_coupling_eV": 1.42, "r²SCAN_gap_with_the_coupling_eV": 1.4, "valence_top_at": "near k = (0, 0.58, 0)", "conduction_bottom_at": "near k = (0.01, 0.02, 0.57)", "valence_spin_splitting_meV": 0, "valence_spin_splitting_coefficient_α_eV_Å": 0, "conduction_spin_splitting_meV": 0, "conduction_spin_splitting_coefficient_α_eV_Å": 0}, "ground_state": {"method": "r²SCAN+rVV10", "program": "dft", "energy_above_hull_meV_per_atom": 0, "magnetic_order": "none"}, "notes_on_the_results": {"notes": ["Without the coupling, neither edge is a threefold level that lies clear of the other bands, so no split-off energy is given."]}, "run_times": {"this_property": ["r²SCAN single point, 2 runs (12 atoms): 15 s (24 k-points) and 18 s (75 k-points) on 4 vCPUs (Intel Xeon).", "r²SCAN single point with band energies (12 atoms, 24 k-points, bands at 46 k-points): 9 s on 16 vCPUs (AMD EPYC).", "r²SCAN single point with band energies (12 atoms, 24 k-points, bands at 21 k-points): 26 s on 4 vCPUs (Intel Xeon).", "r²SCAN+SOC single point with band energies (12 atoms, 24 k-points, with a search for the band edges over many further k-points): 19 s on 16 vCPUs (AMD EPYC).", "Together these used 11 vCPU-minutes."]}}